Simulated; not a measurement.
{"formula": "Na2CaZrSe4", "space_group": "P2/m", "property": "spin–orbit splittings at the band edges", "method": {"name": "r²SCAN with spin–orbit coupling", "program": "dft", "known_error": "In our tests on 11 semiconductors with no atom heavier than tellurium, r²SCAN's split-off energies were typically 5% under the measured ones (in Carrier and Wei, arXiv:cond-mat/0403409), while its gaps are usually too narrow, and its spin splittings have had only one test against measurement (Sakano et al., arXiv:1205.3005)."}, "notes": ["The bands, and so the gap, were made self-consistent with spin–orbit coupling, with no atom moved.", "The crystal has an inversion, which with time reversal keeps every level twofold, so no band's spins are split."], "caution": "Some of these results are doubtful; see the notes after them.", "values": {"r²SCAN_gap_without_the_coupling_eV": 0.97, "r²SCAN_gap_with_the_coupling_eV": 0.9, "valence_top_at": "Γ", "conduction_bottom_at": "Γ", "valence_spin_splitting_meV": 0, "valence_spin_splitting_coefficient_α_eV_Å": 0, "conduction_spin_splitting_meV": 0, "conduction_spin_splitting_coefficient_α_eV_Å": 0}, "structure": {"cell": {"a": 7.055, "b": 4.015, "c": 7.195, "beta": 108.29}, "sites": [["Na", "1a", 0, 0, 0], ["Na", "1e", 0.5, 0.5, 0], ["Ca", "1f", 0, 0.5, 0.5], ["Zr", "1g", 0.5, 0, 0.5], ["Se", "2m", 0.2654, 0, 0.7299], ["Se", "2n", 0.2749, 0.5, 0.2745]], "relaxed_in": "r²SCAN+rVV10", "starting_structure": "a calculated one from the Alexandria database"}, "ground_state": {"method": "r²SCAN+rVV10", "program": "dft", "energy_above_hull_meV_per_atom": 26, "magnetic_order": "none"}, "notes_on_the_results": {"notes": ["Without the coupling, the valence edge at Γ has three levels within 350 meV. With it, the second pair of levels there lies 201 meV lower than the first, and the third 572 meV lower. The closest fit to one threefold level has a split-off energy of 399 meV. That doesn't count as a value, since levels so far apart may be unrelated, and fit by chance.", "Without the coupling, the conduction edge isn't a threefold level that lies clear of the other bands, so it gets no split-off energy.", "The remaining notes are on the crystal's structure and ground state.", "At its size, the gap in r²SCAN+rVV10 is typically 20 to 40% too narrow, by our tests, and can be under half the real one."]}, "run_times": {"this_property": ["r²SCAN single point, 2 runs (8 atoms): 8 s (54 k-points) and 17 s (210 k-points) on 4 vCPUs (Intel Xeon).", "r²SCAN single point with band energies (8 atoms, 120 k-points, bands at 210 k-points): 8 s on 16 vCPUs (AMD EPYC).", "r²SCAN single point with band energies (8 atoms, 120 k-points, bands at 15 k-points): 14 s on 4 vCPUs (Intel Xeon).", "r²SCAN+SOC single point with band energies (8 atoms, 80 k-points, with a search for the band edges over many further k-points): 7 s on 16 vCPUs (AMD EPYC).", "Together these used 6.6 vCPU-minutes."]}}